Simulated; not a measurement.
{"formula": "Cr3Ni", "space_group": "Cmmm", "property": "plasma frequency and Fermi velocity", "method": {"name": "r²SCAN", "program": "The DFT code and BoltzTraP2 26.3.1", "known_error": "In our tests on 28 metals, its plasma frequencies missed the measured ones by 13% in the median and were mostly too high, most of all in the magnets Fe and FeSn, at 1.7 and 2.6 times the measured."}, "notes": ["BoltzTraP2 interpolated the bands from 350 irreducible k-points. The sums over the Fermi surface are at 300 K, without spin–orbit coupling. The plasma frequency is Drude's, unscreened. All electrons are taken to have one mean free path λ, which isn't calculated. Correlations that make electrons heavier are left out.", "These are the figures of the magnetic order that is given, and can change much with that order.", "The remaining notes are on the crystal's structure and ground state.", "r²SCAN puts the magnetic metals Cr, Fe and Co too low in energy beside many of their compounds, so one that has been made can seem unstable, most of all where that element is among its competing phases.", "r²SCAN can give a metal moments that are too large, or that the real one lacks, and can choose the wrong order."], "values": {"plasma_frequency_eV": 2.76, "rms_fermi_velocity_1e5_m_per_s": 2.23, "resistivity_times_mean_free_path_1e-16_ohm_m2": 16.3, "lowest_plasma_frequency_eV": 2.29, "highest_plasma_frequency_eV": 3.31, "resistivity_times_mean_free_path_along_best_axis_1e-16_ohm_m2": 11.4, "resistivity_times_mean_free_path_along_worst_axis_1e-16_ohm_m2": 22.0}, "structure": {"cell": {"a": 3.031, "b": 4.019, "c": 8.089}, "sites": [["Cr", "2a", 0, 0, 0], ["Cr", "4l", 0, 0.5, 0.2593], ["Ni", "2d", 0, 0, 0.5]], "relaxed_in": "r²SCAN", "starting_structure": "a calculated one from the Alexandria database"}, "ground_state": {"method": "r²SCAN", "program": "dft", "energy_above_hull_meV_per_atom": 68, "magnetic_order": "antiferromagnetic"}, "notes_on_the_results": {"notes": ["The plasma frequency is 3.31 eV along b, 2.59 along a and 2.29 along c, with a root mean square of 2.76. On their own k-mesh, these sums have 0.73 states per eV and atom at the Fermi level.", "The resistivity times λ is 11.4 × 10⁻¹⁶ Ω m² along b, 19.4 along a and 22.0 along c, with a harmonic mean of 16.3."]}, "run_times": {"this_property": ["r²SCAN single point with band energies, 3 runs (8 atoms, 864 k-points, spin-polarised): from 9 s (bands at 138 k-points) to 23 s (bands at 320 k-points) on 16 vCPUs, summing to 43 s.", "BoltzTraP2, band interpolation and Boltzmann transport, 2 runs (8 atoms): 5 s (12 bands, 138 irreducible k-points) and 5 s (14 bands, 350 irreducible k-points) on 4 vCPUs (AMD EPYC).", "Together these used 12 vCPU-minutes."]}}